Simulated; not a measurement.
{"formula": "SrAuInGa2", "space_group": "Imm2", "property": "optical response and colour of a metal", "method": {"name": "r²SCAN", "program": "dft", "known_error": "In our tests on 21 metals, its reflectance near 633 nm missed the measured one by 4 percentage points in the median, but by 19 to 28 in copper, TiN and AuAl₂, and in an earlier test by 38 in VN."}, "notes": ["The spectrum is that of independent particles, without local fields or spin–orbit coupling. The free electrons' damping isn't calculated, but taken as 0.1 eV. The transitions between bands are smeared by 0.1 eV, and their lifetimes, which would smooth peaks and dips, are left out.", "A reflectance is a flat surface's at normal incidence, and the colour is that of its mirror reflection in daylight. They and ε are means over polarisations. The film is free-standing and has that mean ε, and the sunlight is AM1.5G. The sphere is far smaller than the wavelength, and a value for a range is a mean over photon energy. The dip is the lowest clear local minimum from 390 to 750 nm, and its place is only rough.", "r²SCAN puts the filled d bands of Au too high, so any transitions from them begin too low, in a true metal by some tenths of an eV.", "The lowest plasmon is taken as the first energy at which ε₁ rises through zero with an ε₂ under 2, or under 5 if that zero is sharp. The strongest peak of energy loss can lie far higher. Over 8 eV ε₁ often grazes zero, so the plasmon can be many eV wide, and another zero could have counted. Its energy hasn't been tested against measurement."], "structure": {"cell": {"a": 4.431, "b": 4.436, "c": 11.586}, "sites": [["Sr", "2a", 0, 0, 0], ["Au", "2a", 0, 0, 0.3902], ["In", "2b", 0, 0.5, 0.7485], ["Ga", "2a", 0, 0, 0.6093], ["Ga", "2b", 0, 0.5, 0.2519]], "relaxed_in": "r²SCAN", "starting_structure": "a calculated one from the Alexandria database"}, "values": {"unscreened_plasma_energy_of_free_electrons_eV": 5.74, "least_unscreened_plasma_energy_over_polarisations_eV": 5.54, "polarisation_of_plasmon_and_onset": "none, as they are those of the mean ε", "lowest_plasmon_eV": 12.04, "interband_onset_eV": null, "reflectance_percent": {"450 nm": 54, "550 nm": 59, "633 nm": 60, "650 nm": 60}, "permittivity_at_633_nm": {"ε1": -7.4, "ε2": 19}, "dip_in_reflectance": {"wavelength_nm": 460, "reflectance_percent": 54}, "interband_ε2": {"0.5 eV": 28, "0.75 eV": 18, "1 eV": 18, "1.25 eV": 24, "1.5 eV": 33, "2 eV": 18, "3 eV": 15, "5 eV": 4.4}, "plasmonic_quality_−ε1/ε2_at_633_nm": 0.38, "colour_CIELAB": {"L*": 81, "a*": 1, "b*": 4, "C*": 4}, "sunlight_absorbed_by_an_opaque_piece_percent": 37, "daylight_through_a_10_nm_film_percent": 26, "width_of_hyperbolic_range_eV": 0.0, "absorption_of_a_small_sphere_in_water_um2_per_um3": {"400 to 700 nm": 15, "700 to 1350 nm": 5.8}, "mean_interband_ε2_from_800_to_2500_nm": 23}, "ground_state": {"method": "r²SCAN", "program": "dft", "energy_above_hull_meV_per_atom": 15, "magnetic_order": "none"}, "notes_on_the_results": {"notes": ["The free electrons' plasma energy is 5.74 eV (5.8 along a, 5.8 along b and 5.5 along c). The mean ε₁ first rises through zero at 1.19 eV, but with an ε₂ of 23 that is too damped to count as a plasmon. The lowest zero that is sharp, or has little loss, is the plasmon at 12.04 eV.", "Up to 8 eV, the mean ε₂ of the transitions between bands has a local peak of 33 at 1.5 eV. It is already over 1 at 0.3 eV, the lowest energy that is looked at, so no onset is given. A clear window, in which it stays under 1 just above the plasmon, is looked for only where the plasmon lies under 5 eV.", "At 633 nm, by axis, ε is −16 + 19i along a, −13 + 26i along b and 6.7 + 13i along c. Depending on the polarisation, it reflects 72% along a, 69% along b and 41% along c, a contrast of 31 points.", "The absorption of a small sphere of it in water has no strong, clear peak between 0.5 and 5 eV, but rises to 119 μm² per μm³ by 5 eV. The sphere's plasmon needs ε₁ near −3.5 and a small ε₂.", "From 1.73 eV to 2.77 eV, ε₁ is negative for one polarisation and positive for another, and that is the widest of several such stretches. But to count as hyperbolic it has to be larger in size than ε₂ in both, and no such range is 0.05 eV wide. Within that stretch it comes nearest at 1.96 eV, where ε is −16 + 19i along a, −13 + 26i along b and 6.8 + 13i along c."]}, "run_times": {"this_property": ["r²SCAN single point with independent-particle optics (5 atoms, 512 k-points, 73 bands, k·p interpolation between the k-points): 89 s on 4 vCPUs (AMD EPYC)."]}}